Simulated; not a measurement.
{"material": "amorphous La₀.₅Ti₀.₅O₁.₀₇N₀.₄₆ on monolayer MoS₂", "family": "amorphous insulators on monolayer channels", "design": {"channel": "MoS2", "host": "La", "guest": "Ti", "share": 0.5, "nitrogen": 0.3}, "what": "one periodic stack of amorphous La₀.₅Ti₀.₅O₁.₀₇N₀.₄₆ and monolayer MoS₂, with two interfaces", "formula": "La22Mo12Ti22H8N22O48S24", "method": "A stack is periodic, with one perfect trigonal prismatic sheet of 12 formula units between the two faces of a film of the insulator. The film was melted and quenched alone by the learned potential PET-MAD, with every mass set to 25 u, and four hydrogens on each face, which extra anions balance (two H₂O in an oxide). Restraints kept it within 21 Å, the anions apart, and each hydrogen on an anion near its face. That potential, with D3's dispersion, laid the sheet on the film and set the stack's height. Then r²SCAN+rVV10 relaxed its atoms for up to about eight steps at Γ, and r²SCAN at one other k-point lined up the sheet and the film's middle by the potentials at their atoms. The insulator's edges are medians over 6 cells of the glass alone, which PET-MAD quenched and r²SCAN relaxed. They are from PBE0 with 1/ε∞ of exact exchange, in one snapshot of PET-MAD's zero-point and 300 K vibrations. The sheet is cut from the 2H crystal, as r²SCAN+rVV10 relaxes that. Its edges are the free sheet's in HSE06, each moved as spin–orbit coupling moves r²SCAN's. The code is our DFT code, but for the crystal, the spin–orbit shifts and the glass's ε∞, which are VASP's.", "check_against_measurements": {"summary": "This method failed its check, against 20 barriers for holes by photoemission on MoS₂ and WS₂ of one or more layers. A change of insulator was 1.31 eV off (root mean square), where 0.5 was allowed and predicting no change gives 1.28. The values were 1.0 eV off, and the worst, one each of TiO₂ and ZnO, 2.5 eV. Three changes of channel on silica were 0.95 eV off, against 0.57. Six conduction edges by internal photoemission were from 0.4 eV too low to 1.4 eV too high. These figures are from before hydrogen was tethered to the anions in the melt. The channel's gap, which the barrier for electrons subtracts, is unchecked, as are the density, the permittivity and the bonds.", "properties": {}}, "caveats": ["The barriers rest on the dipoles of the film's faces, which the potential and the assumed amount of hydrogen set, and the standard errors leave that out. The potential feels no long-range field, and nothing keeps a film unpolarised. So a stack's barriers are for the film's middle, between faces whose own can differ by 2 eV. An insulator that is grown on a sheet may meet it quite differently, and its screening of the sheet's gap isn't included.", "A stack has a gap if r²SCAN gives it over 0.3 eV at its one k-point. The others are averaged in, and the mean is unsound if they are the majority.", "By our own rule, a cell is partly crystallised if its cations' strongest Bragg peak is over half a perfect crystal's. Glassy ones have 0.15 to 0.4 of it, and some lie between.", "The hybrid's gaps of these glasses can miss those of real films by about 2 eV either way. Silica's is 9.9 eV against a measured 8.9 (Afanas'ev and Stesmans, 2000).", "The quick quench leaves defects in some films, such as molecules of water, or silicon with under four anions."], "against_photoemission": "This very pair wasn't compared. In the check's TiO₂ on monolayer MoS₂, the barrier for holes is within 0.1 eV of one group's measured value. In the check's TiO₂ on multilayer MoS₂, the barrier for holes is 2.49 eV above one group's measured value. Those two groups' measurements conflict by about 2.5 eV, once the calculated change with thickness is allowed for. Nitrogen moves the valence edge, and this design may miss by another amount.", "this_stack": {"electron_barrier_ev": 2.494, "hole_barrier_ev": -0.763, "r2scan_gap_at_one_k_point_ev": 0.412}, "mean_of_all_stacks": {"electron_barrier_ev": 2.257, "hole_barrier_ev": -0.528, "percent_with_a_gap": 81.25}, "partly_crystallised": false, "strongest_bragg_peak_of_the_cations": 0.301, "closest_pair_across_without_hydrogen": {"atoms": "S–N", "angstrom": 2.6}, "hydrogens_on_no_anion": 0, "oxygens_with_two_or_more_hydrogens": 0, "quench_ps": 15.0, "structure_from_learned_potential": {"lattice_angstrom": [[11.0, 0.0, 0.0], [-5.5, 9.526, 0.0], [0.0, 0.0, 24.861]], "sites_fractional": [["Mo", 0.1522, 0.6644, 0.0679], ["S", 0.8191, 0.3338, 0.0072], ["S", 0.82, 0.3322, 0.1309], ["Mo", 0.3189, 0.9982, 0.0678], ["S", 0.9856, 0.6641, 0.0053], ["S", 0.9876, 0.6672, 0.1308], ["Mo", 0.1519, 0.1648, 0.066], ["S", 0.8196, 0.8312, 0.0039], ["S", 0.8198, 0.8322, 0.1294], ["Mo", 0.3196, 0.4981, 0.0675], ["S", 0.985, 0.1658, 0.0036], ["S", 0.9816, 0.1624, 0.1269], ["Mo", 0.4871, 0.8323, 0.0676], ["S", 0.1531, 0.4973, 0.0058], ["S", 0.1534, 0.4978, 0.1304], ["Mo", 0.4851, 0.3321, 0.0671], ["S", 0.1533, 0.9969, 0.0043], ["S", 0.1513, 0.9984, 0.1291], ["Mo", 0.6528, 0.6659, 0.0669], ["S", 0.3198, 0.3327, 0.0039], ["S", 0.3188, 0.332, 0.1288], ["Mo", 0.8179, 0.9973, 0.0662], ["S", 0.4853, 0.6647, 0.0049], ["S", 0.4864, 0.6652, 0.1299], ["Mo", 0.6522, 0.1651, 0.0688], ["S", 0.3197, 0.8317, 0.0054], ["S", 0.3203, 0.8321, 0.1298], ["Mo", 0.8202, 0.5006, 0.0686], ["S", 0.4861, 0.1647, 0.0053], ["S", 0.485, 0.1664, 0.1309], ["Mo", 0.986, 0.8309, 0.0671], ["S", 0.6536, 0.4988, 0.0049], ["S", 0.6505, 0.4999, 0.1293], ["Mo", 0.9859, 0.3318, 0.0676], ["S", 0.6526, 0.0014, 0.0054], ["S", 0.6537, 0.998, 0.1304], ["La", 0.7714, 0.774, 0.394], ["N", 0.9178, 0.7493, 0.5721], ["O", 0.7251, 0.1362, 0.313], ["La", 0.7445, 0.2803, 0.5383], ["La", 0.3446, 0.9611, 0.5487], ["Ti", 0.5735, 0.8897, 0.7193], ["La", 0.8528, 0.0438, 0.4857], ["O", 0.5808, 0.5947, 0.3494], ["Ti", 0.7869, 0.809, 0.6165], ["Ti", 0.48, 0.1671, 0.7247], ["N", 0.7144, 0.8977, 0.6707], ["La", 0.1425, 0.6512, 0.701], ["O", 0.4448, 0.1225, 0.3454], ["O", 0.916, 0.2277, 0.5687], ["N", 0.2021, 0.067, 0.6035], ["O", 0.4704, 0.9599, 0.2704], ["Ti", 0.0647, 0.873, 0.6212], ["O", 0.8336, 0.6307, 0.443], ["Ti", 0.769, 0.2546, 0.7192], ["N", 0.9, 0.2301, 0.6761], ["N", 0.757, 0.4698, 0.2484], ["Ti", 0.9576, 0.7521, 0.4957], ["O", 0.3817, 0.977, 0.8406], ["O", 0.1532, 0.4507, 0.6827], ["La", 0.7139, 0.4965, 0.6463], ["O", 0.098, 0.1929, 0.4933], ["N", 0.828, 0.443, 0.7424], ["La", 0.0014, 0.9659, 0.2885], ["N", 0.5681, 0.8483, 0.8853], ["Ti", 0.7878, 0.0719, 0.6245], ["N", 0.1915, 0.8961, 0.2665], ["N", 0.1662, 0.7789, 0.619], ["Ti", 0.5007, 0.3448, 0.505], ["N", 0.8752, 0.2921, 0.4393], ["N", 0.919, 0.8264, 0.6749], ["O", 0.4474, 0.5741, 0.8273], ["La", 0.6128, 0.136, 0.4083], ["O", 0.9658, 0.9069, 0.4681], ["O", 0.477, 0.7204, 0.2765], ["O", 0.6283, 0.6408, 0.613], ["N", 0.0616, 0.5739, 0.4108], ["O", 0.6005, 0.3683, 0.5673], ["O", 0.905, 0.8594, 0.7932], ["O", 0.7615, 0.5384, 0.8421], ["O", 0.3311, 0.6703, 0.4492], ["La", 0.3829, 0.6039, 0.3658], ["La", 0.6319, 0.6247, 0.2616], ["Ti", 0.2132, 0.7658, 0.429], ["O", 0.5152, 0.3006, 0.7767], ["N", 0.6555, 0.8619, 0.7768], ["Ti", 0.0451, 0.6154, 0.572], ["Ti", 0.0339, 0.3664, 0.6191], ["La", 0.9875, 0.3303, 0.3453], ["Ti", 0.2359, 0.2094, 0.6592], ["O", 0.2936, 0.7653, 0.3439], ["O", 0.1814, 0.9023, 0.3858], ["La", 0.1485, 0.9449, 0.7904], ["Ti", 0.5011, 0.8335, 0.4806], ["O", 0.4135, 0.3515, 0.6719], ["O", 0.7974, 0.4179, 0.3558], ["La", 0.1279, 0.4336, 0.4762], ["N", 0.1881, 0.3043, 0.6091], ["La", 0.3305, 0.7173, 0.8381], ["N", 0.1197, 0.1908, 0.2289], ["O", 0.1437, 0.7488, 0.7801], ["O", 0.2165, 0.1707, 0.3252], ["N", 0.6683, 0.6099, 0.7407], ["N", 0.3733, 0.414, 0.5205], ["O", 0.3963, 0.7226, 0.7166], ["O", 0.7549, 0.8871, 0.2779], ["O", 0.5931, 0.8883, 0.3713], ["O", 0.6383, 0.0411, 0.4926], ["O", 0.036, 0.5359, 0.2861], ["Ti", 0.877, 0.4748, 0.4311], ["Ti", 0.6177, 0.9291, 0.3014], ["La", 0.6705, 0.7161, 0.8533], ["O", 0.1812, 0.3705, 0.3968], ["O", 0.789, 0.266, 0.8849], ["La", 0.9511, 0.4738, 0.8375], ["Ti", 0.7891, 0.8111, 0.7343], ["O", 0.6342, 0.3312, 0.4599], ["Ti", 0.2283, 0.2196, 0.5444], ["La", 0.2656, 0.6935, 0.2511], ["N", 0.1384, 0.6342, 0.8889], ["N", 0.5864, 0.0744, 0.7421], ["Ti", 0.2789, 0.3097, 0.2771], ["La", 0.5808, 0.2193, 0.2689], ["O", 0.954, 0.0182, 0.3735], ["Ti", 0.0484, 0.309, 0.7384], ["N", 0.142, 0.78, 0.4981], ["O", 0.4394, 0.7887, 0.5476], ["O", 0.1593, 0.5282, 0.5693], ["O", 0.6418, 0.0821, 0.6072], ["La", 0.1785, 0.1114, 0.4163], ["Ti", 0.3063, 0.9366, 0.3275], ["La", 0.3961, 0.4979, 0.7446], ["O", 0.1436, 0.4634, 0.7834], ["O", 0.8704, 0.7164, 0.312], ["O", 0.8759, 0.2371, 0.7801], ["Ti", 0.8862, 0.555, 0.3039], ["O", 0.8276, 0.9615, 0.5745], ["O", 0.9259, 0.513, 0.5115], ["O", 0.6491, 0.8042, 0.4687], ["N", 0.9353, 0.4801, 0.6226], ["O", 0.6191, 0.2669, 0.6758], ["N", 0.3497, 0.1636, 0.5042], ["O", 0.1536, 0.2242, 0.7308], ["O", 0.2404, 0.4495, 0.2895], ["La", 0.653, 0.0587, 0.8363], ["Ti", 0.6911, 0.4712, 0.7775], ["La", 0.3928, 0.5595, 0.5894], ["O", 0.455, 0.3627, 0.2573], ["O", 0.4007, 0.9263, 0.4509], ["O", 0.2904, 0.0537, 0.7169], ["H", 0.7983, 0.4855, 0.2107], ["H", 0.1435, 0.1494, 0.1967], ["H", 0.2334, 0.9408, 0.2302], ["H", 0.0811, 0.2492, 0.2123], ["H", 0.7715, 0.2786, 0.9223], ["H", 0.3692, 0.9863, 0.8786], ["H", 0.5566, 0.8534, 0.9258], ["H", 0.1309, 0.6148, 0.929]]}, "structure_after_r2scan": {"lattice_angstrom": [[11.0, 0.0, 0.0], [-5.5, 9.526, 0.0], [0.0, 0.0, 24.861]], "sites_fractional": [["Mo", 0.1279, 0.6642, 0.0627], ["S", 0.7941, 0.3345, 0.0019], ["S", 0.796, 0.3331, 0.1263], ["Mo", 0.295, 0.9997, 0.0634], ["S", 0.9601, 0.6645, 0.0], ["S", 0.9622, 0.6674, 0.126], ["Mo", 0.1276, 0.1665, 0.0617], ["S", 0.7939, 0.832, 0.9988], ["S", 0.795, 0.8332, 0.1252], ["Mo", 0.2926, 0.4995, 0.0623], ["S", 0.9609, 0.1672, 0.9987], ["S", 0.959, 0.1653, 0.1235], ["Mo", 0.4619, 0.8331, 0.0629], ["S", 0.1289, 0.5015, 0.9988], ["S", 0.1291, 0.5, 0.1267], ["Mo", 0.4615, 0.3338, 0.063], ["S", 0.1291, 0.9991, 0.9994], ["S", 0.1271, 0.9996, 0.1248], ["Mo", 0.6276, 0.6663, 0.0625], ["S", 0.2954, 0.3333, 0.999], ["S", 0.2939, 0.3335, 0.1246], ["Mo", 0.7933, 0.9988, 0.0618], ["S", 0.46, 0.6658, 0.9995], ["S", 0.46, 0.6651, 0.1257], ["Mo", 0.627, 0.1661, 0.0642], ["S", 0.295, 0.8326, 0.0001], ["S", 0.2948, 0.8316, 0.1259], ["Mo", 0.7942, 0.5005, 0.0639], ["S", 0.4617, 0.1663, 0.0006], ["S", 0.4605, 0.167, 0.127], ["Mo", 0.9614, 0.8328, 0.0623], ["S", 0.6283, 0.4996, 0.0], ["S", 0.627, 0.5009, 0.1261], ["Mo", 0.9635, 0.3353, 0.0629], ["S", 0.6276, 0.0027, 0.0006], ["S", 0.6287, 0.9986, 0.1261], ["La", 0.7725, 0.7672, 0.3971], ["N", 0.9245, 0.7437, 0.5748], ["O", 0.7253, 0.1325, 0.3126], ["La", 0.7564, 0.2789, 0.5403], ["La", 0.3531, 0.9603, 0.5498], ["Ti", 0.5865, 0.8953, 0.7213], ["La", 0.8626, 0.0443, 0.4869], ["O", 0.581, 0.5878, 0.3502], ["Ti", 0.7937, 0.8076, 0.6194], ["Ti", 0.4917, 0.184, 0.7233], ["N", 0.7285, 0.9002, 0.6735], ["La", 0.1536, 0.6531, 0.7044], ["O", 0.4477, 0.1221, 0.3461], ["O", 0.9334, 0.2294, 0.5718], ["N", 0.2062, 0.0664, 0.6059], ["O", 0.472, 0.9579, 0.269], ["Ti", 0.0724, 0.8706, 0.6226], ["O", 0.8366, 0.6252, 0.4464], ["Ti", 0.7818, 0.2563, 0.7207], ["N", 0.9144, 0.2298, 0.6791], ["N", 0.7558, 0.4663, 0.248], ["Ti", 0.9631, 0.7489, 0.4977], ["O", 0.3843, 0.9696, 0.8473], ["O", 0.1626, 0.4529, 0.6865], ["La", 0.7324, 0.5, 0.6477], ["O", 0.1091, 0.1934, 0.4971], ["N", 0.8479, 0.4491, 0.7461], ["La", 0.0026, 0.9615, 0.2925], ["N", 0.5768, 0.8462, 0.8868], ["Ti", 0.8015, 0.0728, 0.6259], ["N", 0.1923, 0.8931, 0.267], ["N", 0.176, 0.7787, 0.6209], ["Ti", 0.514, 0.3448, 0.5059], ["N", 0.8834, 0.2875, 0.44], ["N", 0.9293, 0.8252, 0.6773], ["O", 0.4576, 0.5745, 0.8247], ["La", 0.6213, 0.1352, 0.4081], ["O", 0.9714, 0.9038, 0.4696], ["O", 0.4805, 0.7195, 0.2766], ["O", 0.6322, 0.6387, 0.6192], ["N", 0.0664, 0.5717, 0.4102], ["O", 0.6144, 0.3709, 0.5684], ["O", 0.921, 0.8672, 0.7961], ["O", 0.7828, 0.5465, 0.8454], ["O", 0.3352, 0.6713, 0.4501], ["La", 0.3832, 0.6002, 0.3671], ["La", 0.6334, 0.6207, 0.2639], ["Ti", 0.217, 0.764, 0.4294], ["O", 0.5407, 0.3026, 0.7811], ["N", 0.6688, 0.8673, 0.7793], ["Ti", 0.0564, 0.6147, 0.5737], ["Ti", 0.0479, 0.3702, 0.6222], ["La", 0.9907, 0.3243, 0.3474], ["Ti", 0.2487, 0.206, 0.662], ["O", 0.2966, 0.7656, 0.3443], ["O", 0.1824, 0.9024, 0.3861], ["La", 0.1623, 0.9398, 0.7942], ["Ti", 0.509, 0.8378, 0.4793], ["O", 0.4354, 0.3156, 0.6832], ["O", 0.8016, 0.4118, 0.3563], ["La", 0.1333, 0.4323, 0.4776], ["N", 0.2269, 0.3222, 0.6144], ["La", 0.342, 0.7061, 0.8392], ["N", 0.1012, 0.1853, 0.2296], ["O", 0.1443, 0.7314, 0.7902], ["O", 0.2181, 0.1703, 0.3237], ["N", 0.6836, 0.6158, 0.7448], ["N", 0.3871, 0.4159, 0.5178], ["O", 0.4058, 0.7276, 0.7223], ["O", 0.7577, 0.8838, 0.2766], ["O", 0.5961, 0.8825, 0.3711], ["O", 0.6452, 0.04, 0.4928], ["O", 0.0375, 0.5358, 0.2843], ["Ti", 0.8831, 0.472, 0.4321], ["Ti", 0.6192, 0.9235, 0.301], ["La", 0.6845, 0.719, 0.8513], ["O", 0.1866, 0.3644, 0.398], ["O", 0.7808, 0.2743, 0.885], ["La", 0.9679, 0.4684, 0.8365], ["Ti", 0.8051, 0.8179, 0.7362], ["O", 0.6447, 0.3288, 0.4606], ["Ti", 0.2433, 0.2244, 0.547], ["La", 0.2687, 0.6964, 0.2522], ["N", 0.1572, 0.6035, 0.9024], ["N", 0.6017, 0.0788, 0.7423], ["Ti", 0.273, 0.3067, 0.2746], ["La", 0.5836, 0.2152, 0.271], ["O", 0.9551, 0.0204, 0.3763], ["Ti", 0.0612, 0.3079, 0.7407], ["N", 0.1489, 0.7791, 0.4987], ["O", 0.4479, 0.7962, 0.5472], ["O", 0.171, 0.5295, 0.571], ["O", 0.6554, 0.0807, 0.6074], ["La", 0.1837, 0.1157, 0.4173], ["Ti", 0.3076, 0.9367, 0.3291], ["La", 0.4142, 0.5045, 0.7407], ["O", 0.16, 0.4643, 0.7868], ["O", 0.8711, 0.7105, 0.3137], ["O", 0.8923, 0.2404, 0.7846], ["Ti", 0.887, 0.5492, 0.3043], ["O", 0.8346, 0.9577, 0.576], ["O", 0.9385, 0.5088, 0.5123], ["O", 0.652, 0.7996, 0.4698], ["N", 0.9487, 0.4783, 0.6246], ["O", 0.6467, 0.2714, 0.6758], ["N", 0.3603, 0.1641, 0.5076], ["O", 0.1669, 0.2244, 0.7322], ["O", 0.2418, 0.45, 0.2897], ["La", 0.6607, 0.0618, 0.8357], ["Ti", 0.7117, 0.4781, 0.7805], ["La", 0.4107, 0.5738, 0.582], ["O", 0.4469, 0.3586, 0.2524], ["O", 0.4066, 0.9272, 0.4488], ["O", 0.3055, 0.0453, 0.723], ["H", 0.8039, 0.4742, 0.2119], ["H", 0.1131, 0.1401, 0.1959], ["H", 0.2445, 0.9507, 0.2335], ["H", 0.0513, 0.2369, 0.2171], ["H", 0.7322, 0.3073, 0.9077], ["H", 0.381, 0.9802, 0.886], ["H", 0.5486, 0.8615, 0.9244], ["H", 0.1143, 0.6587, 0.9195]]}, "definitions": "The barrier for holes is the channel's valence edge less the insulator's, and that for electrons is the insulator's conduction edge less the channel's. By our own rule, the glass's valence edge passes over one filled level for every 20 anions, which in oxides usually puts it 0.2 to 0.7 eV under the highest, and with nitrogen can put it further. Its conduction edge passes over up to as many empty levels that are spread over fewer than ten atoms.", "run_times": ["r²SCAN and HSE06 on the channel in our DFT code, 2 runs (3 to 12 atoms): 8 to 30 s each on 16 vCPUs (AMD EPYC, Intel Xeon).", "melt, quench and vibrations of the glass with PET-MAD, 6 runs (101 atoms): 1,423 to 3,233 s each on 4 vCPUs (AMD EPYC).", "r²SCAN relaxation of the glass in our DFT code, 6 runs (101 atoms): 284 to 689 s each on 16 vCPUs (AMD EPYC, Intel Xeon).", "levels of the glass in our DFT code, once with HSE06 and twice with dielectric-dependent PBE0, 6 runs (101 atoms): 313 to 1,144 s each on 16 vCPUs (AMD EPYC, Intel Xeon).", "melt and quench of the film with PET-MAD, 16 runs (122 atoms): 1,397 to 2,246 s each on 4 vCPUs (AMD EPYC).", "relaxation of the sheet on the film with PET-MAD and D3, 16 runs (158 atoms): 361 to 714 s each on 4 vCPUs (AMD EPYC).", "r²SCAN+rVV10 relaxation of the stack in our DFT code, 16 runs (158 atoms): 100 to 171 s each on 16 vCPUs (AMD EPYC, Intel Xeon)."]}